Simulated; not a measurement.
{"material": "amorphous Si₀.₇Nb₀.₃O₂.₁₅ on 4H-SiC", "family": "amorphous insulators on GaN and silicon carbide", "design": {"channel": "4H-SiC", "host": "Si", "guest": "Nb", "share": 0.3, "nitrogen": 0}, "what": "one periodic stack of amorphous Si₀.₇Nb₀.₃O₂.₁₅ and 4H-SiC(0001), with two interfaces", "formula": "Nb10C120H24O83Si143", "method": "Quenched from the melt with the learned potential PET-MAD, and partly relaxed in r²SCAN with the channel's inner planes held. The barriers use this stack's line-up, HSE06 edges for the channel, and dielectric-dependent PBE0 edges for the vibrating glass. The channel is two mirrored halves, whose backs are capped with hydrogen and face each other across a gap.", "check_against_measurements": {"summary": "Barriers for holes were compared with 18 photoemission values from three groups, mostly of simple oxides on GaN. A change of insulator within one group's values was 0.63 eV off, against 1.03 eV for predicting no change, but among the metal oxides alone it was hardly better than predicting no change. Barriers for electrons failed the same check (1.6 eV off, no better than no change), and oxynitrides, the interface's own dipole and the other properties are unchecked.", "properties": {"barrier for holes": {"bar": "missed, with an error in a change of 0.63 eV, where 0.5 was allowed and predicting no change gives 1.03", "least_change_taken_as_resolved": "0.65 eV"}}, "failed": {"barrier for electrons": "an error in a change of 1.63 eV, against a bar of 0.50 and 1.60 for predicting no change"}}, "known_limit": "Against 12 measured cases on GaN and SiC, ten of this method's conduction edges were within about 0.8 eV, as often high as low. MgO's was about 3 eV too low, and that of an oxide of Al and Ti 1.5 eV too high. So a change in the barrier for electrons between insulators was no better than predicting none.", "caveats": ["By our own rule, a cell is partly crystallised if its cations' strongest Bragg peak is over half a perfect crystal's. Glassy ones have 0.15 to 0.4 of it, and some lie between.", "The hybrid's gaps of these glasses can miss those of real films by about 2 eV either way. Silica's is 9.9 eV against a measured 8.9 (Afanas'ev and Stesmans, 2000), and MgO's barriers on GaN are 2.3 eV for holes and 0.1 for electrons, against a measured 1.2 and 2.8 (Supardan and colleagues, 2019)."], "against_photoemission": "This very pair wasn't compared. In the check's SiO₂ on 4H-SiC, the insulator's conduction edge over the channel's valence edge is 0.13 eV above one group's measured value, and the barrier for holes is 0.88 eV above one group's measured value. This design may miss by another amount.", "quench_ps": 13.8, "partly_crystallised": false, "strongest_bragg_peak_of_the_cations": 0.339, "barriers_ev": {"electrons": 1.392, "holes": 3.027}, "r2scan_gap_at_one_k_point_ev": 2.433, "largest_force_left_ev_angstrom": 0.05, "structure_from_learned_potential": {"lattice_angstrom": [[9.228, 5.328, 0.0], [-9.228, 5.328, 0.0], [0.0, 0.0, 46.428]], "sites_fractional": [["Si", 0.0034, 0.503, 0.5902], ["Si", 0.1675, 0.8303, 0.5927], ["Si", 0.9973, 0.0056, 0.5896], ["Si", 0.1658, 0.3333, 0.5891], ["Si", 0.3323, 0.6655, 0.59], ["Si", 0.3288, 0.1699, 0.5902], ["Si", 0.4983, 0.5039, 0.589], ["Si", 0.6653, 0.8431, 0.5896], ["Si", 0.5, 0.0088, 0.5897], ["Si", 0.6662, 0.3389, 0.5878], ["Si", 0.8322, 0.6716, 0.5935], ["Si", 0.8295, 0.1721, 0.5899], ["C", 0.1684, 0.6683, 0.5765], ["C", 0.3297, 0.0015, 0.578], ["C", 0.1643, 0.1674, 0.5755], ["C", 0.3323, 0.5018, 0.5757], ["C", 0.496, 0.8369, 0.5771], ["C", 0.4976, 0.3366, 0.5765], ["C", 0.6678, 0.6731, 0.5779], ["C", 0.8316, 0.0057, 0.5762], ["C", 0.6655, 0.1711, 0.5748], ["C", 0.8357, 0.5073, 0.5777], ["C", 0.0002, 0.8355, 0.5792], ["C", 0.9987, 0.3347, 0.5768], ["Si", 0.1673, 0.6671, 0.5361], ["Si", 0.3321, 0.9998, 0.5366], ["Si", 0.1662, 0.1664, 0.5356], ["Si", 0.333, 0.5004, 0.5355], ["Si", 0.4989, 0.8338, 0.5361], ["Si", 0.4991, 0.3335, 0.5358], ["Si", 0.6676, 0.668, 0.5365], ["Si", 0.8331, 0.0012, 0.5358], ["Si", 0.6665, 0.1671, 0.5352], ["Si", 0.8343, 0.5022, 0.5365], ["Si", 0.0001, 0.8332, 0.5371], ["Si", 0.9995, 0.3333, 0.5361], ["C", 0.1667, 0.5, 0.5226], ["C", 0.3333, 0.8333, 0.5226], ["C", 0.1667, 1.0, 0.5226], ["C", 0.3333, 0.3333, 0.5226], ["C", 0.5, 0.6667, 0.5226], ["C", 0.5, 0.1667, 0.5226], ["C", 0.6667, 0.5, 0.5226], ["C", 0.8333, 0.8333, 0.5226], ["C", 0.6667, 1.0, 0.5226], ["C", 0.8333, 0.3333, 0.5226], ["C", 0.0, 0.6667, 0.5226], ["C", 0.0, 0.1667, 0.5226], ["Si", 0.1667, 0.5, 0.4818], ["Si", 0.3333, 0.8333, 0.4818], ["Si", 0.1667, 1.0, 0.4818], ["Si", 0.3333, 0.3333, 0.4818], ["Si", 0.5, 0.6667, 0.4818], ["Si", 0.5, 0.1667, 0.4818], ["Si", 0.6667, 0.5, 0.4818], ["Si", 0.8333, 0.8333, 0.4818], ["Si", 0.6667, 1.0, 0.4818], ["Si", 0.8333, 0.3333, 0.4818], ["Si", 0.0, 0.6667, 0.4818], ["Si", 0.0, 0.1667, 0.4818], ["C", 0.1667, 0.6667, 0.4682], ["C", 0.3333, 0.0, 0.4682], ["C", 0.1667, 0.1667, 0.4682], ["C", 0.3333, 0.5, 0.4682], ["C", 0.5, 0.8333, 0.4682], ["C", 0.5, 0.3333, 0.4682], ["C", 0.6667, 0.6667, 0.4682], ["C", 0.8333, 0.0, 0.4682], ["C", 0.6667, 0.1667, 0.4682], ["C", 0.8333, 0.5, 0.4682], ["C", 0.0, 0.8333, 0.4682], ["C", 0.0, 0.3333, 0.4682], ["Si", 0.1667, 0.6667, 0.4275], ["Si", 0.3333, 0.0, 0.4275], ["Si", 0.1667, 0.1667, 0.4275], ["Si", 0.3333, 0.5, 0.4275], ["Si", 0.5, 0.8333, 0.4275], ["Si", 0.5, 0.3333, 0.4275], ["Si", 0.6667, 0.6667, 0.4275], ["Si", 0.8333, 0.0, 0.4275], ["Si", 0.6667, 0.1667, 0.4275], ["Si", 0.8333, 0.5, 0.4275], ["Si", 0.0, 0.8333, 0.4275], ["Si", 0.0, 0.3333, 0.4275], ["C", 1.0, 0.5, 0.4141], ["C", 0.1667, 0.8333, 0.4141], ["C", 0.0, 0.0, 0.4141], ["C", 0.1667, 0.3333, 0.4141], ["C", 0.3333, 0.6667, 0.4141], ["C", 0.3333, 0.1667, 0.4141], ["C", 0.5, 0.5, 0.4141], ["C", 0.6667, 0.8333, 0.4141], ["C", 0.5, 1.0, 0.4141], ["C", 0.6667, 0.3333, 0.4141], ["C", 0.8333, 0.6667, 0.4141], ["C", 0.8333, 0.1667, 0.4141], ["Si", 1.0, 0.5, 0.3733], ["Si", 0.1667, 0.8333, 0.3733], ["Si", 0.0, 0.0, 0.3733], ["Si", 0.1667, 0.3333, 0.3733], ["Si", 0.3333, 0.6667, 0.3733], ["Si", 0.3333, 0.1667, 0.3733], ["Si", 0.5, 0.5, 0.3733], ["Si", 0.6667, 0.8333, 0.3733], ["Si", 0.5, 1.0, 0.3733], ["Si", 0.6667, 0.3333, 0.3733], ["Si", 0.8333, 0.6667, 0.3733], ["Si", 0.8333, 0.1667, 0.3733], ["C", 0.1667, 0.6667, 0.3597], ["C", 0.3333, 0.0, 0.3597], ["C", 0.1667, 0.1667, 0.3597], ["C", 0.3333, 0.5, 0.3597], ["C", 0.5, 0.8333, 0.3597], ["C", 0.5, 0.3333, 0.3597], ["C", 0.6667, 0.6667, 0.3597], ["C", 0.8333, 0.0, 0.3597], ["C", 0.6667, 0.1667, 0.3597], ["C", 0.8333, 0.5, 0.3597], ["C", 0.0, 0.8333, 0.3597], ["C", 0.0, 0.3333, 0.3597], ["H", 0.1667, 0.6667, 0.3367], ["H", 0.3333, 0.0, 0.3367], ["H", 0.1667, 0.1667, 0.3367], ["H", 0.3333, 0.5, 0.3367], ["H", 0.5, 0.8333, 0.3367], ["H", 0.5, 0.3333, 0.3367], ["H", 0.6667, 0.6667, 0.3367], ["H", 0.8333, 0.0, 0.3367], ["H", 0.6667, 0.1667, 0.3367], ["H", 0.8333, 0.5, 0.3367], ["H", 0.0, 0.8333, 0.3367], ["H", 0.0, 0.3333, 0.3367], ["Si", 0.0032, 0.5091, 0.9977], ["Si", 0.1706, 0.8357, 0.0007], ["Si", 0.9991, 0.0025, 0.9976], ["Si", 0.1702, 0.3376, 0.9983], ["Si", 0.3352, 0.6669, 0.0007], ["Si", 0.341, 0.1697, 0.9996], ["Si", 0.5053, 0.5044, 0.0015], ["Si", 0.6658, 0.8318, 0.0014], ["Si", 0.497, 0.9915, 0.0009], ["Si", 0.6688, 0.339, 0.002], ["Si", 0.8356, 0.6695, 0.0009], ["Si", 0.8281, 0.1686, 0.9975], ["C", 0.1691, 0.668, 0.0138], ["C", 0.3361, 0.0023, 0.0137], ["C", 0.1694, 0.1681, 0.0111], ["C", 0.3352, 0.5002, 0.0134], ["C", 0.5008, 0.8309, 0.0154], ["C", 0.5012, 0.336, 0.0146], ["C", 0.6706, 0.6693, 0.0148], ["C", 0.8336, 0.0036, 0.012], ["C", 0.6636, 0.1665, 0.0128], ["C", 0.8364, 0.5033, 0.0139], ["C", 0.0017, 0.8374, 0.0128], ["C", 0.9995, 0.3358, 0.0107], ["Si", 0.1668, 0.6665, 0.0542], ["Si", 0.3338, 0.0004, 0.0543], ["Si", 0.167, 0.1667, 0.0532], ["Si", 0.3332, 0.4998, 0.0542], ["Si", 0.5, 0.8328, 0.055], ["Si", 0.4998, 0.3336, 0.0548], ["Si", 0.6674, 0.6672, 0.0549], ["Si", 0.8337, 0.0012, 0.0536], ["Si", 0.6663, 0.1663, 0.054], ["Si", 0.8344, 0.5008, 0.0544], ["Si", 0.0002, 0.8345, 0.0539], ["Si", 0.9998, 0.3339, 0.0529], ["C", 0.1667, 0.5, 0.0677], ["C", 0.3333, 0.8333, 0.0677], ["C", 0.1667, 1.0, 0.0677], ["C", 0.3333, 0.3333, 0.0677], ["C", 0.5, 0.6667, 0.0677], ["C", 0.5, 0.1667, 0.0677], ["C", 0.6667, 0.5, 0.0677], ["C", 0.8333, 0.8333, 0.0677], ["C", 0.6667, 1.0, 0.0677], ["C", 0.8333, 0.3333, 0.0677], ["C", 0.0, 0.6667, 0.0677], ["C", 0.0, 0.1667, 0.0677], ["Si", 0.1667, 0.5, 0.1085], ["Si", 0.3333, 0.8333, 0.1085], ["Si", 0.1667, 1.0, 0.1085], ["Si", 0.3333, 0.3333, 0.1085], ["Si", 0.5, 0.6667, 0.1085], ["Si", 0.5, 0.1667, 0.1085], ["Si", 0.6667, 0.5, 0.1085], ["Si", 0.8333, 0.8333, 0.1085], ["Si", 0.6667, 1.0, 0.1085], ["Si", 0.8333, 0.3333, 0.1085], ["Si", 0.0, 0.6667, 0.1085], ["Si", 0.0, 0.1667, 0.1085], ["C", 0.1667, 0.6667, 0.122], ["C", 0.3333, 0.0, 0.122], ["C", 0.1667, 0.1667, 0.122], ["C", 0.3333, 0.5, 0.122], ["C", 0.5, 0.8333, 0.122], ["C", 0.5, 0.3333, 0.122], ["C", 0.6667, 0.6667, 0.122], ["C", 0.8333, 0.0, 0.122], ["C", 0.6667, 0.1667, 0.122], ["C", 0.8333, 0.5, 0.122], ["C", 0.0, 0.8333, 0.122], ["C", 0.0, 0.3333, 0.122], ["Si", 0.1667, 0.6667, 0.1627], ["Si", 0.3333, 0.0, 0.1627], ["Si", 0.1667, 0.1667, 0.1627], ["Si", 0.3333, 0.5, 0.1627], ["Si", 0.5, 0.8333, 0.1627], ["Si", 0.5, 0.3333, 0.1627], ["Si", 0.6667, 0.6667, 0.1627], ["Si", 0.8333, 0.0, 0.1627], ["Si", 0.6667, 0.1667, 0.1627], ["Si", 0.8333, 0.5, 0.1627], ["Si", 0.0, 0.8333, 0.1627], ["Si", 0.0, 0.3333, 0.1627], ["C", 1.0, 0.5, 0.1761], ["C", 0.1667, 0.8333, 0.1761], ["C", 0.0, 0.0, 0.1761], ["C", 0.1667, 0.3333, 0.1761], ["C", 0.3333, 0.6667, 0.1761], ["C", 0.3333, 0.1667, 0.1761], ["C", 0.5, 0.5, 0.1761], ["C", 0.6667, 0.8333, 0.1761], ["C", 0.5, 1.0, 0.1761], ["C", 0.6667, 0.3333, 0.1761], ["C", 0.8333, 0.6667, 0.1761], ["C", 0.8333, 0.1667, 0.1761], ["Si", 1.0, 0.5, 0.2169], ["Si", 0.1667, 0.8333, 0.2169], ["Si", 0.0, 0.0, 0.2169], ["Si", 0.1667, 0.3333, 0.2169], ["Si", 0.3333, 0.6667, 0.2169], ["Si", 0.3333, 0.1667, 0.2169], ["Si", 0.5, 0.5, 0.2169], ["Si", 0.6667, 0.8333, 0.2169], ["Si", 0.5, 1.0, 0.2169], ["Si", 0.6667, 0.3333, 0.2169], ["Si", 0.8333, 0.6667, 0.2169], ["Si", 0.8333, 0.1667, 0.2169], ["C", 0.1667, 0.6667, 0.2305], ["C", 0.3333, 0.0, 0.2305], ["C", 0.1667, 0.1667, 0.2305], ["C", 0.3333, 0.5, 0.2305], ["C", 0.5, 0.8333, 0.2305], ["C", 0.5, 0.3333, 0.2305], ["C", 0.6667, 0.6667, 0.2305], ["C", 0.8333, 0.0, 0.2305], ["C", 0.6667, 0.1667, 0.2305], ["C", 0.8333, 0.5, 0.2305], ["C", 0.0, 0.8333, 0.2305], ["C", 0.0, 0.3333, 0.2305], ["H", 0.1667, 0.6667, 0.2536], ["H", 0.3333, 0.0, 0.2536], ["H", 0.1667, 0.1667, 0.2536], ["H", 0.3333, 0.5, 0.2536], ["H", 0.5, 0.8333, 0.2536], ["H", 0.5, 0.3333, 0.2536], ["H", 0.6667, 0.6667, 0.2536], ["H", 0.8333, 0.0, 0.2536], ["H", 0.6667, 0.1667, 0.2536], ["H", 0.8333, 0.5, 0.2536], ["H", 0.0, 0.8333, 0.2536], ["H", 0.0, 0.3333, 0.2536], ["O", 0.9018, 0.9999, 0.9051], ["Si", 0.4622, 0.5908, 0.8978], ["O", 0.1584, 0.1782, 0.922], ["O", 0.4676, 0.5899, 0.7198], ["Si", 0.7132, 0.1397, 0.9321], ["O", 0.3518, 0.4495, 0.9158], ["O", 0.5338, 0.5165, 0.9666], ["Si", 0.7818, 0.241, 0.7451], ["O", 0.6614, 0.8693, 0.6239], ["O", 0.1727, 0.8005, 0.6273], ["O", 0.1389, 0.2056, 0.8136], ["O", 0.0849, 0.1533, 0.6731], ["Nb", 0.517, 0.408, 0.8444], ["O", 0.5496, 0.3718, 0.9213], ["Si", 0.9083, 0.6611, 0.8194], ["O", 0.9206, 0.3517, 0.726], ["O", 0.997, 0.8767, 0.6668], ["Si", 0.3074, 0.5176, 0.7348], ["O", 0.7841, 0.3074, 0.7761], ["O", 0.3288, 0.4607, 0.6682], ["O", 0.4847, 0.5487, 0.866], ["O", 0.9863, 0.0064, 0.9625], ["Si", 0.1821, 0.1221, 0.7884], ["Si", 0.958, 0.3376, 0.891], ["O", 0.6559, 0.9772, 0.9213], ["O", 0.0249, 0.7613, 0.7947], ["O", 0.1668, 0.6992, 0.9114], ["Nb", 0.6492, 0.5958, 0.7242], ["O", 0.6659, 0.3307, 0.6229], ["O", 0.1832, 0.3622, 0.72], ["O", 0.5657, 0.9462, 0.6748], ["Si", 0.8601, 0.5525, 0.8764], ["O", 0.0461, 0.0029, 0.7692], ["O", 0.3322, 0.4989, 0.7682], ["O", 0.3776, 0.2327, 0.6808], ["O", 0.8545, 0.6776, 0.7425], ["Si", 0.4368, 0.8858, 0.6991], ["O", 0.9661, 0.2225, 0.8694], ["O", 0.7886, 0.9634, 0.8503], ["O", 0.5499, 0.7065, 0.6655], ["O", 0.0263, 0.512, 0.6248], ["Nb", 0.6772, 0.5559, 0.9375], ["O", 0.0546, 0.8835, 0.9212], ["O", 0.6322, 0.2148, 0.7313], ["O", 0.5732, 0.4913, 0.7606], ["O", 0.8719, 0.4951, 0.816], ["O", 0.9495, 0.4663, 0.8743], ["Si", 0.926, 0.0536, 0.8717], ["Nb", 0.8925, 0.8006, 0.7723], ["O", 0.4497, 0.4601, 0.812], ["Si", 0.6458, 0.9172, 0.7523], ["O", 0.8054, 0.1803, 0.6253], ["Si", 0.6478, 0.876, 0.6585], ["Si", 0.7458, 0.3325, 0.8084], ["O", 0.1767, 0.3281, 0.6235], ["O", 0.4904, 0.5097, 0.6243], ["O", 0.1829, 0.3519, 0.9635], ["O", 0.2301, 0.0436, 0.8137], ["Si", 0.8743, 0.7078, 0.6636], ["O", 0.4873, 0.954, 0.9664], ["Si", 0.4268, 0.5859, 0.6459], ["Nb", 0.1316, 0.6407, 0.6565], ["O", 0.6902, 0.4607, 0.8665], ["Si", 0.0818, 0.436, 0.713], ["O", 0.3451, 0.2414, 0.8556], ["Nb", 0.5326, 0.2189, 0.6982], ["Nb", 0.6574, 0.9941, 0.8261], ["O", 0.3185, 0.1796, 0.6251], ["Si", 0.6645, 0.19, 0.6367], ["Si", 0.5215, 0.2508, 0.9455], ["O", 0.4297, 0.7193, 0.9058], ["O", 0.8235, 0.6744, 0.6293], ["O", 0.321, 0.2464, 0.7708], ["O", 0.7717, 0.0837, 0.7453], ["O", 0.7815, 0.6961, 0.8065], ["O", 0.7526, 0.6742, 0.6876], ["O", 0.0056, 0.5412, 0.9635], ["O", 0.9849, 0.0222, 0.624], ["O", 0.374, 0.1817, 0.9642], ["Si", 0.4224, 0.4207, 0.7781], ["O", 0.6503, 0.8143, 0.966], ["O", 0.8111, 0.2604, 0.9093], ["O", 0.6638, 0.3544, 0.9664], ["O", 0.0812, 0.4709, 0.6792], ["O", 0.3507, 0.6708, 0.9657], ["O", 0.5622, 0.1434, 0.9305], ["O", 0.9346, 0.6905, 0.8539], ["O", 0.8321, 0.669, 0.9651], ["O", 0.8033, 0.1685, 0.9624], ["O", 0.6023, 0.4199, 0.7082], ["Si", 0.1945, 0.3421, 0.9288], ["O", 0.0899, 0.3901, 0.9133], ["O", 0.7433, 0.1998, 0.8262], ["O", 0.5092, 0.8661, 0.7293], ["O", 0.5942, 0.3274, 0.8158], ["O", 0.6109, 0.9204, 0.7867], ["O", 0.2012, 0.5873, 0.7302], ["O", 0.2954, 0.7571, 0.6822], ["O", 0.1784, 0.8384, 0.9663], ["O", 0.3376, 0.649, 0.6266], ["O", 0.8542, 0.5915, 0.911], ["Nb", 0.5077, 0.8171, 0.9419], ["O", 0.8097, 0.9643, 0.6706], ["Si", 0.1942, 0.1315, 0.8387], ["Si", 0.966, 0.0039, 0.6585], ["Si", 0.026, 0.0135, 0.9279], ["O", 0.4974, 0.9285, 0.8436], ["O", 0.6248, 0.6614, 0.9141], ["O", 0.0656, 0.0419, 0.8609], ["O", 0.7193, 0.813, 0.7501], ["Nb", 0.2623, 0.2697, 0.6551], ["O", 0.6612, 0.2238, 0.6705], ["Nb", 0.0552, 0.7104, 0.9359], ["O", 0.5216, 0.0431, 0.6246], ["O", 0.4016, 0.0159, 0.7038], ["O", 0.9654, 0.6291, 0.6719]]}, "structure_after_r2scan": {"lattice_angstrom": [[9.228, 5.328, 0.0], [-9.228, 5.328, 0.0], [0.0, 0.0, 46.428]], "sites_fractional": [["Si", 0.0044, 0.4996, 0.5903], ["Si", 0.1688, 0.8268, 0.5933], ["Si", 0.9985, 0.0018, 0.5899], ["Si", 0.1667, 0.33, 0.5894], ["Si", 0.3339, 0.6626, 0.5903], ["Si", 0.3299, 0.1666, 0.5899], ["Si", 0.4995, 0.5008, 0.589], ["Si", 0.6666, 0.8399, 0.5898], ["Si", 0.5012, 0.0056, 0.5898], ["Si", 0.6672, 0.3361, 0.588], ["Si", 0.8333, 0.6679, 0.5935], ["Si", 0.8312, 0.1692, 0.5897], ["C", 0.1695, 0.6655, 0.5768], ["C", 0.3308, 0.9984, 0.5781], ["C", 0.1647, 0.1643, 0.5756], ["C", 0.3331, 0.499, 0.5759], ["C", 0.4974, 0.8343, 0.5774], ["C", 0.4989, 0.3342, 0.5765], ["C", 0.6687, 0.6703, 0.5781], ["C", 0.833, 0.0027, 0.5764], ["C", 0.6666, 0.1686, 0.5749], ["C", 0.8365, 0.5043, 0.5778], ["C", 0.0015, 0.8326, 0.5794], ["C", 0.0001, 0.3322, 0.5768], ["Si", 0.1675, 0.6667, 0.5362], ["Si", 0.3321, 0.9991, 0.5367], ["Si", 0.1661, 0.166, 0.5357], ["Si", 0.3329, 0.4998, 0.5357], ["Si", 0.4989, 0.8333, 0.5362], ["Si", 0.4993, 0.3332, 0.5358], ["Si", 0.6677, 0.6676, 0.5366], ["Si", 0.8333, 0.0008, 0.5359], ["Si", 0.6667, 0.1667, 0.5353], ["Si", 0.8345, 0.5016, 0.5365], ["Si", 0.0005, 0.8327, 0.5372], ["Si", 0.9998, 0.3329, 0.5361], ["C", 0.1667, 0.5, 0.5226], ["C", 0.3333, 0.8333, 0.5226], ["C", 0.1667, 1.0, 0.5226], ["C", 0.3333, 0.3333, 0.5226], ["C", 0.5, 0.6667, 0.5226], ["C", 0.5, 0.1667, 0.5226], ["C", 0.6667, 0.5, 0.5226], ["C", 0.8333, 0.8333, 0.5226], ["C", 0.6667, 1.0, 0.5226], ["C", 0.8333, 0.3333, 0.5226], ["C", 0.0, 0.6667, 0.5226], ["C", 0.0, 0.1667, 0.5226], ["Si", 0.1667, 0.5, 0.4818], ["Si", 0.3333, 0.8333, 0.4818], ["Si", 0.1667, 1.0, 0.4818], ["Si", 0.3333, 0.3333, 0.4818], ["Si", 0.5, 0.6667, 0.4818], ["Si", 0.5, 0.1667, 0.4818], ["Si", 0.6667, 0.5, 0.4818], ["Si", 0.8333, 0.8333, 0.4818], ["Si", 0.6667, 1.0, 0.4818], ["Si", 0.8333, 0.3333, 0.4818], ["Si", 0.0, 0.6667, 0.4818], ["Si", 0.0, 0.1667, 0.4818], ["C", 0.1667, 0.6667, 0.4682], ["C", 0.3333, 0.0, 0.4682], ["C", 0.1667, 0.1667, 0.4682], ["C", 0.3333, 0.5, 0.4682], ["C", 0.5, 0.8333, 0.4682], ["C", 0.5, 0.3333, 0.4682], ["C", 0.6667, 0.6667, 0.4682], ["C", 0.8333, 0.0, 0.4682], ["C", 0.6667, 0.1667, 0.4682], ["C", 0.8333, 0.5, 0.4682], ["C", 0.0, 0.8333, 0.4682], ["C", 0.0, 0.3333, 0.4682], ["Si", 0.1667, 0.6667, 0.4275], ["Si", 0.3333, 0.0, 0.4275], ["Si", 0.1667, 0.1667, 0.4275], ["Si", 0.3333, 0.5, 0.4275], ["Si", 0.5, 0.8333, 0.4275], ["Si", 0.5, 0.3333, 0.4275], ["Si", 0.6667, 0.6667, 0.4275], ["Si", 0.8333, 0.0, 0.4275], ["Si", 0.6667, 0.1667, 0.4275], ["Si", 0.8333, 0.5, 0.4275], ["Si", 0.0, 0.8333, 0.4275], ["Si", 0.0, 0.3333, 0.4275], ["C", 1.0, 0.5, 0.4141], ["C", 0.1667, 0.8333, 0.4141], ["C", 0.0, 0.0, 0.4141], ["C", 0.1667, 0.3333, 0.4141], ["C", 0.3333, 0.6667, 0.4141], ["C", 0.3333, 0.1667, 0.4141], ["C", 0.5, 0.5, 0.4141], ["C", 0.6667, 0.8333, 0.4141], ["C", 0.5, 1.0, 0.4141], ["C", 0.6667, 0.3333, 0.4141], ["C", 0.8333, 0.6667, 0.4141], ["C", 0.8333, 0.1667, 0.4141], ["Si", 1.0, 0.5, 0.3733], ["Si", 0.1667, 0.8333, 0.3733], ["Si", 0.0, 0.0, 0.3733], ["Si", 0.1667, 0.3333, 0.3733], ["Si", 0.3333, 0.6667, 0.3733], ["Si", 0.3333, 0.1667, 0.3733], ["Si", 0.5, 0.5, 0.3733], ["Si", 0.6667, 0.8333, 0.3733], ["Si", 0.5, 1.0, 0.3733], ["Si", 0.6667, 0.3333, 0.3733], ["Si", 0.8333, 0.6667, 0.3733], ["Si", 0.8333, 0.1667, 0.3733], ["C", 0.1667, 0.6667, 0.3597], ["C", 0.3333, 0.0, 0.3597], ["C", 0.1667, 0.1667, 0.3597], ["C", 0.3333, 0.5, 0.3597], ["C", 0.5, 0.8333, 0.3597], ["C", 0.5, 0.3333, 0.3597], ["C", 0.6667, 0.6667, 0.3597], ["C", 0.8333, 0.0, 0.3597], ["C", 0.6667, 0.1667, 0.3597], ["C", 0.8333, 0.5, 0.3597], ["C", 0.0, 0.8333, 0.3597], ["C", 0.0, 0.3333, 0.3597], ["H", 0.1667, 0.6667, 0.3367], ["H", 0.3333, 0.0, 0.3367], ["H", 0.1667, 0.1667, 0.3367], ["H", 0.3333, 0.5, 0.3367], ["H", 0.5, 0.8333, 0.3367], ["H", 0.5, 0.3333, 0.3367], ["H", 0.6667, 0.6667, 0.3367], ["H", 0.8333, 0.0, 0.3367], ["H", 0.6667, 0.1667, 0.3367], ["H", 0.8333, 0.5, 0.3367], ["H", 0.0, 0.8333, 0.3367], ["H", 0.0, 0.3333, 0.3367], ["Si", 0.001, 0.5055, 0.9981], ["Si", 0.1682, 0.833, 0.0008], ["Si", 0.9973, 0.9992, 0.9979], ["Si", 0.1683, 0.3339, 0.9984], ["Si", 0.3324, 0.6641, 0.001], ["Si", 0.3389, 0.1667, 0.9999], ["Si", 0.5033, 0.5016, 0.0015], ["Si", 0.6633, 0.8289, 0.0013], ["Si", 0.4947, 0.9888, 0.0008], ["Si", 0.6667, 0.3358, 0.002], ["Si", 0.8337, 0.6665, 0.0011], ["Si", 0.826, 0.1651, 0.9976], ["C", 0.1669, 0.6657, 0.014], ["C", 0.3339, 0.9995, 0.0138], ["C", 0.1676, 0.1653, 0.0113], ["C", 0.3332, 0.4975, 0.0134], ["C", 0.4991, 0.8287, 0.0154], ["C", 0.4997, 0.3337, 0.0146], ["C", 0.6688, 0.6671, 0.0147], ["C", 0.8318, 0.0008, 0.012], ["C", 0.6622, 0.1641, 0.0128], ["C", 0.8342, 0.5002, 0.0139], ["C", 0.9999, 0.8347, 0.0129], ["C", 0.998, 0.3327, 0.0106], ["Si", 0.1665, 0.6661, 0.0542], ["Si", 0.3335, 0.9999, 0.0543], ["Si", 0.1668, 0.1662, 0.0533], ["Si", 0.3331, 0.4994, 0.0541], ["Si", 0.4996, 0.8324, 0.055], ["Si", 0.4995, 0.3332, 0.0547], ["Si", 0.6671, 0.6668, 0.0548], ["Si", 0.8332, 0.0005, 0.0535], ["Si", 0.6658, 0.1658, 0.0539], ["Si", 0.8339, 0.5002, 0.0543], ["Si", 0.9998, 0.8338, 0.0539], ["Si", 0.9994, 0.3333, 0.0529], ["C", 0.1667, 0.5, 0.0677], ["C", 0.3333, 0.8333, 0.0677], ["C", 0.1667, 1.0, 0.0677], ["C", 0.3333, 0.3333, 0.0677], ["C", 0.5, 0.6667, 0.0677], ["C", 0.5, 0.1667, 0.0677], ["C", 0.6667, 0.5, 0.0677], ["C", 0.8333, 0.8333, 0.0677], ["C", 0.6667, 1.0, 0.0677], ["C", 0.8333, 0.3333, 0.0677], ["C", 0.0, 0.6667, 0.0677], ["C", 0.0, 0.1667, 0.0677], ["Si", 0.1667, 0.5, 0.1085], ["Si", 0.3333, 0.8333, 0.1085], ["Si", 0.1667, 1.0, 0.1085], ["Si", 0.3333, 0.3333, 0.1085], ["Si", 0.5, 0.6667, 0.1085], ["Si", 0.5, 0.1667, 0.1085], ["Si", 0.6667, 0.5, 0.1085], ["Si", 0.8333, 0.8333, 0.1085], ["Si", 0.6667, 1.0, 0.1085], ["Si", 0.8333, 0.3333, 0.1085], ["Si", 0.0, 0.6667, 0.1085], ["Si", 0.0, 0.1667, 0.1085], ["C", 0.1667, 0.6667, 0.122], ["C", 0.3333, 0.0, 0.122], ["C", 0.1667, 0.1667, 0.122], ["C", 0.3333, 0.5, 0.122], ["C", 0.5, 0.8333, 0.122], ["C", 0.5, 0.3333, 0.122], ["C", 0.6667, 0.6667, 0.122], ["C", 0.8333, 0.0, 0.122], ["C", 0.6667, 0.1667, 0.122], ["C", 0.8333, 0.5, 0.122], ["C", 0.0, 0.8333, 0.122], ["C", 0.0, 0.3333, 0.122], ["Si", 0.1667, 0.6667, 0.1627], ["Si", 0.3333, 0.0, 0.1627], ["Si", 0.1667, 0.1667, 0.1627], ["Si", 0.3333, 0.5, 0.1627], ["Si", 0.5, 0.8333, 0.1627], ["Si", 0.5, 0.3333, 0.1627], ["Si", 0.6667, 0.6667, 0.1627], ["Si", 0.8333, 0.0, 0.1627], ["Si", 0.6667, 0.1667, 0.1627], ["Si", 0.8333, 0.5, 0.1627], ["Si", 0.0, 0.8333, 0.1627], ["Si", 0.0, 0.3333, 0.1627], ["C", 1.0, 0.5, 0.1761], ["C", 0.1667, 0.8333, 0.1761], ["C", 0.0, 0.0, 0.1761], ["C", 0.1667, 0.3333, 0.1761], ["C", 0.3333, 0.6667, 0.1761], ["C", 0.3333, 0.1667, 0.1761], ["C", 0.5, 0.5, 0.1761], ["C", 0.6667, 0.8333, 0.1761], ["C", 0.5, 1.0, 0.1761], ["C", 0.6667, 0.3333, 0.1761], ["C", 0.8333, 0.6667, 0.1761], ["C", 0.8333, 0.1667, 0.1761], ["Si", 1.0, 0.5, 0.2169], ["Si", 0.1667, 0.8333, 0.2169], ["Si", 0.0, 0.0, 0.2169], ["Si", 0.1667, 0.3333, 0.2169], ["Si", 0.3333, 0.6667, 0.2169], ["Si", 0.3333, 0.1667, 0.2169], ["Si", 0.5, 0.5, 0.2169], ["Si", 0.6667, 0.8333, 0.2169], ["Si", 0.5, 1.0, 0.2169], ["Si", 0.6667, 0.3333, 0.2169], ["Si", 0.8333, 0.6667, 0.2169], ["Si", 0.8333, 0.1667, 0.2169], ["C", 0.1667, 0.6667, 0.2305], ["C", 0.3333, 0.0, 0.2305], ["C", 0.1667, 0.1667, 0.2305], ["C", 0.3333, 0.5, 0.2305], ["C", 0.5, 0.8333, 0.2305], ["C", 0.5, 0.3333, 0.2305], ["C", 0.6667, 0.6667, 0.2305], ["C", 0.8333, 0.0, 0.2305], ["C", 0.6667, 0.1667, 0.2305], ["C", 0.8333, 0.5, 0.2305], ["C", 0.0, 0.8333, 0.2305], ["C", 0.0, 0.3333, 0.2305], ["H", 0.1667, 0.6667, 0.2536], ["H", 0.3333, 0.0, 0.2536], ["H", 0.1667, 0.1667, 0.2536], ["H", 0.3333, 0.5, 0.2536], ["H", 0.5, 0.8333, 0.2536], ["H", 0.5, 0.3333, 0.2536], ["H", 0.6667, 0.6667, 0.2536], ["H", 0.8333, 0.0, 0.2536], ["H", 0.6667, 0.1667, 0.2536], ["H", 0.8333, 0.5, 0.2536], ["H", 0.0, 0.8333, 0.2536], ["H", 0.0, 0.3333, 0.2536], ["O", 0.8976, 0.9913, 0.906], ["Si", 0.4614, 0.5785, 0.898], ["O", 0.1573, 0.1671, 0.9222], ["O", 0.4731, 0.5715, 0.7206], ["Si", 0.7082, 0.1289, 0.9322], ["O", 0.3501, 0.4396, 0.9165], ["O", 0.531, 0.5119, 0.9665], ["Si", 0.7865, 0.2225, 0.7458], ["O", 0.6631, 0.864, 0.6242], ["O", 0.1745, 0.7939, 0.6279], ["O", 0.1386, 0.1858, 0.8137], ["O", 0.0925, 0.142, 0.6734], ["Nb", 0.5103, 0.3856, 0.8457], ["O", 0.5436, 0.363, 0.9214], ["Si", 0.9018, 0.6404, 0.82], ["O", 0.9305, 0.336, 0.7284], ["O", 0.9935, 0.8647, 0.6679], ["Si", 0.312, 0.4975, 0.7349], ["O", 0.7721, 0.2881, 0.7759], ["O", 0.3325, 0.4541, 0.6684], ["O", 0.4805, 0.5297, 0.8664], ["O", 0.9842, 0.9995, 0.9628], ["Si", 0.185, 0.1024, 0.7891], ["Si", 0.9554, 0.3223, 0.8909], ["O", 0.6473, 0.9665, 0.921], ["O", 0.0214, 0.7396, 0.7956], ["O", 0.1696, 0.6945, 0.9125], ["Nb", 0.654, 0.5755, 0.7252], ["O", 0.6674, 0.3263, 0.6231], ["O", 0.188, 0.3455, 0.7192], ["O", 0.567, 0.9365, 0.6755], ["Si", 0.8542, 0.5337, 0.8771], ["O", 0.0507, 0.9841, 0.7695], ["O", 0.3317, 0.4727, 0.7683], ["O", 0.3892, 0.2284, 0.6793], ["O", 0.8573, 0.6578, 0.7429], ["Si", 0.439, 0.8717, 0.6999], ["O", 0.9632, 0.2075, 0.8692], ["O", 0.7805, 0.9443, 0.8516], ["O", 0.5552, 0.6995, 0.6659], ["O", 0.0278, 0.5043, 0.625], ["Nb", 0.6744, 0.5459, 0.938], ["O", 0.0471, 0.8717, 0.9213], ["O", 0.6421, 0.1894, 0.7289], ["O", 0.5785, 0.4753, 0.7622], ["O", 0.8616, 0.4735, 0.8165], ["O", 0.9474, 0.4518, 0.8745], ["Si", 0.92, 0.038, 0.8722], ["Nb", 0.8956, 0.7832, 0.7726], ["O", 0.4473, 0.4399, 0.813], ["Si", 0.6483, 0.8998, 0.7534], ["O", 0.8082, 0.1767, 0.6251], ["Si", 0.651, 0.8693, 0.6588], ["Si", 0.7368, 0.31, 0.8087], ["O", 0.1774, 0.3219, 0.624], ["O", 0.4917, 0.5034, 0.6244], ["O", 0.1809, 0.3431, 0.9635], ["O", 0.2263, 0.0216, 0.8151], ["Si", 0.8747, 0.6953, 0.6636], ["O", 0.484, 0.9505, 0.9664], ["Si", 0.4304, 0.5801, 0.6462], ["Nb", 0.135, 0.6306, 0.6565], ["O", 0.6845, 0.438, 0.8675], ["Si", 0.0874, 0.4218, 0.7133], ["O", 0.3375, 0.2196, 0.857], ["Nb", 0.5325, 0.1991, 0.6982], ["Nb", 0.6502, 0.9719, 0.8266], ["O", 0.3189, 0.1721, 0.6249], ["Si", 0.6672, 0.1857, 0.6364], ["Si", 0.5177, 0.2424, 0.9453], ["O", 0.4285, 0.7066, 0.9058], ["O", 0.8253, 0.6664, 0.6294], ["O", 0.3272, 0.2249, 0.7721], ["O", 0.7788, 0.0664, 0.7479], ["O", 0.7809, 0.6817, 0.8066], ["O", 0.7509, 0.6524, 0.6878], ["O", 0.0027, 0.5348, 0.9637], ["O", 0.9865, 0.0126, 0.6245], ["O", 0.372, 0.1759, 0.9645], ["Si", 0.4258, 0.4004, 0.779], ["O", 0.6434, 0.8085, 0.966], ["O", 0.808, 0.2453, 0.9089], ["O", 0.6605, 0.3485, 0.9662], ["O", 0.0822, 0.4603, 0.6799], ["O", 0.3438, 0.6654, 0.9658], ["O", 0.5598, 0.1374, 0.93], ["O", 0.9268, 0.6711, 0.8545], ["O", 0.8288, 0.663, 0.9652], ["O", 0.7985, 0.1602, 0.9624], ["O", 0.6066, 0.3977, 0.7108], ["Si", 0.1926, 0.3308, 0.9291], ["O", 0.0865, 0.3759, 0.9133], ["O", 0.738, 0.1774, 0.8259], ["O", 0.5151, 0.8526, 0.7297], ["O", 0.585, 0.3021, 0.817], ["O", 0.6038, 0.8972, 0.7873], ["O", 0.2089, 0.5707, 0.7308], ["O", 0.2986, 0.7426, 0.683], ["O", 0.174, 0.8332, 0.9663], ["O", 0.34, 0.6435, 0.6271], ["O", 0.8512, 0.5759, 0.9115], ["Nb", 0.4995, 0.8084, 0.9419], ["O", 0.8132, 0.9592, 0.6709], ["Si", 0.1886, 0.1106, 0.8394], ["Si", 0.9687, 0.9948, 0.6589], ["Si", 0.0228, 0.004, 0.9284], ["O", 0.4902, 0.9072, 0.844], ["O", 0.6261, 0.6496, 0.9133], ["O", 0.0568, 0.022, 0.8611], ["O", 0.7223, 0.7955, 0.7514], ["Nb", 0.2668, 0.2632, 0.6548], ["O", 0.6647, 0.2136, 0.6703], ["Nb", 0.0527, 0.702, 0.9363], ["O", 0.5235, 0.0386, 0.6248], ["O", 0.398, 0.9984, 0.7049], ["O", 0.9711, 0.6223, 0.672]]}, "definitions": "The barrier for holes is the channel's valence edge less the insulator's, and that for electrons is the insulator's conduction edge less the channel's. By our own rule, the glass's valence edge passes over one filled level for every 20 anions, which in oxides usually puts it 0.2 to 0.7 eV under the highest, and with nitrogen can put it further. Its conduction edge passes over up to as many empty levels that are spread over fewer than ten atoms.", "run_times": ["r²SCAN and HSE06 on the channel's crystal (8 atoms): 8 s on 16 vCPUs (Intel Xeon).", "melt, quench and vibrations of the glass with PET-MAD, 6 runs (107 atoms): 1,964 to 2,079 s each on 4 vCPUs (AMD EPYC).", "r²SCAN relaxation of the glass in the DFT code, 6 runs (107 atoms): 195 to 845 s each on 16 vCPUs (AMD EPYC).", "levels of the glass in the DFT code, once with HSE06 and twice with dielectric-dependent PBE0, 6 runs (107 atoms): 280 to 565 s each on 16 vCPUs (AMD EPYC, Intel Xeon).", "melt and quench of the insulator on the channel with PET-MAD, 10 runs (284 atoms): 806 to 1,575 s each on 16 vCPUs (AMD EPYC, Intel Xeon).", "r²SCAN relaxation of the stack in the DFT code, 10 runs (380 atoms): 199 to 353 s each on 16 vCPUs (AMD EPYC, Intel Xeon)."]}